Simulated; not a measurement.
{"title": "Diffusion of Re through Zr, by vacancies", "series": ["Guests in Zr, on the host's site", "Re in elemental metals, on the host's site"], "method": "Plane-wave PAW DFT in our DFT code, in a neutral periodic cell of the ideal crystal, of fixed size, at 0 K, with no zero-point energy or spin–orbit coupling. The learned potential PET-MAD-S 1.6 proposed starting structures, and gives none of the values. r²SCAN relaxed them with quicker settings: a 2×2×2 k-mesh, a smearing of 0.2 eV, coarser grids, larger cores for a host's late metals, and plane waves that fade out around 390 eV. r²SCAN's energies are single points at those structures, on a 5×5×4 mesh (interpolated from a coarser one) with that cutoff at 450 eV and a search for lower electronic and magnetic states, and are extrapolated from a smearing of 0.1 eV to none. PBEsol, RPBE and optB86b-vdW gave single points on the coarse mesh, with spin only where r²SCAN has moments and with those structures stretched to each one's own lattice, and take r²SCAN's correction for the mesh.", "search": "The potential found 13 forms and tried 94 paths between them. r²SCAN then made 24 relaxations, screened the saddles that could matter by single points, and made 22 climbing-image elastic bands, from bent starts. No saddle's vibrations were calculated. The search allows one vacancy, within 5.8 Å of the guest, and at most one host atom on a wrong site, so it leaves out clusters of vacancies. This is diffusion through the perfect lattice, while in a real film grain boundaries are often much faster.", "definitions": "The migration barrier is the highest saddle of the lowest path found on which the guest can travel without end, over the defect's lowest form. The pair has to travel as a whole, so the vacancy must also get round the guest, or leave it and come back. A binding energy is positive where the two attract. The activation energies are the highest saddle over the lone guest on its site, with and without the cost of making the vacancy, and hold at low temperature while few guests are paired. But where a vacancy costs less than the binding energy, most guests on these sites are paired in equilibrium, so the one with equilibrium vacancies counts from the pair, and equals the migration barrier. Clusters aren't allowed for. A guest that prefers another sort of site has to pay that difference too. A removed host atom joins the host. A relaxation volume is by how much the defect would swell the crystal at a fixed shape (which the bulk modulus also assumes), and directions are on the conventional cell's three axes.", "known_errors": "Against measurements, the main method's activation energies were 7% off on average (0.23 eV, and at worst 32% too low, for Pt in Pt) for self-diffusion in 9 metals, and 6% off on average (0.22 eV, and at worst 17% too high, for Al in Zr) for 14 solutes in Ni, W, Ti and Zr. Differences between guests in one host were off by 0.28 eV, which is 74% of their mean size, and 10 of the 11 over 0.3 eV had the right sign. That misses our mark for the differences. The barrier wasn't checked apart from the other terms. In tests, a final mesh 1.6 times as dense moved 9 barriers by 0.01 eV on average (0.4% of their size, and 0.03 eV at most), and 21 vacancies' formation energies by 0.03 eV on average (1.4% of their size, and 0.13 eV at most). Cells of twice the size moved 14 barriers by 0.09 eV on average (3.0% of their size, and 0.39 eV at most), and 12 vacancies' formation energies by 0.07 eV on average (2.3% of their size, and 0.29 eV at most). VASP in our DFT code's place moved 7 barriers by 0.01 eV on average (0.3% of their size, and 0.02 eV at most), and 4 vacancies' formation energies by 0.01 eV on average (0.3% of their size, and 0.02 eV at most). The search can miss a lower path or form. Of 53 routes that a test searched again, twice as hard and with other potentials, 4 ended with a saddle or a resting form over 0.1 eV lower, and 2 with one that much higher, by up to 23% of the barrier. Binding energies are less sure in proportion. The denser mesh moved 7 of them by 0.03 eV on average (9% of their size, and 0.06 eV at most), and the larger cells moved 10 by 0.04 eV (10%, and 0.14 eV at most).", "host": {"name": "Zr", "structure": "hexagonal close-packed", "space_group": "P6_3/mmc (194)", "r²SCAN lattice constants, Å": [3.245, 3.245, 5.155], "r²SCAN bulk modulus, GPa": 95, "supercell": "96 sites, at least 12.98 Å from their images"}, "values": {"migration barrier, eV": {"r²SCAN": 1.14, "PBEsol": 1.12, "RPBE": 1.02, "optB86b-vdW": 1.07}, "vacancy's formation energy, eV": {"r²SCAN": 2.29, "PBEsol": 2.18, "RPBE": 2.05, "optB86b-vdW": 2.17}, "activation energy with equilibrium vacancies, eV": {"r²SCAN": 3.08, "PBEsol": 2.94, "RPBE": 2.78, "optB86b-vdW": 2.9}, "binding energy of the lowest pair, eV": {"r²SCAN": 0.36, "PBEsol": 0.36, "RPBE": 0.29, "optB86b-vdW": 0.34}, "activation energy at a fixed concentration of vacancies, eV": {"r²SCAN": 0.78, "PBEsol": 0.76, "RPBE": 0.72, "optB86b-vdW": 0.73}, "r²SCAN binding energy of a pair 5.59 Å apart, partly with the quicker settings, eV": 0.02, "the path's highest hop that moves the guest": {"in which": "the guest moves 3.76 Å", "its top over the lowest pair, eV": {"r²SCAN": 1.14, "PBEsol": 1.12, "RPBE": 1.02, "optB86b-vdW": 1.07}}, "directions": "That barrier is for travel within the (0 0 1) plane or any equivalent. A vacancy that goes further than 5.8 Å from the guest wasn't tried, and might open more directions at that barrier.", "migration barrier in all three dimensions (an upper bound), eV": {"r²SCAN": 1.35, "PBEsol": 1.31, "RPBE": 1.17, "optB86b-vdW": 1.25}, "agreement": "r²SCAN, PBEsol, RPBE and optB86b-vdW put the migration barrier from 1.02 to 1.14 eV, a spread of 11% of r²SCAN's value."}, "rates": {"about": "Each is log₁₀ of a rate in s⁻¹, as ν exp(−E/kT) with that functional's energy. ν is 1.4 THz, the frequency in a sine-shaped well of the limiting hop's r²SCAN height, length and mass. That leaves out the entropy and the number of equivalent hops, which can add two or more decades, and an error of 0.1 eV is 0.75 decades at 400 °C.", "one pair's passages over the highest saddle": {"100 °C": {"r²SCAN": -3.3, "PBEsol": -2.9, "RPBE": -1.6, "optB86b-vdW": -2.3}, "400 °C": {"r²SCAN": 3.6, "PBEsol": 3.8, "RPBE": 4.5, "optB86b-vdW": 4.2}, "800 °C": {"r²SCAN": 6.8, "PBEsol": 6.9, "RPBE": 7.4, "optB86b-vdW": 7.1}}, "one guest atom's, with equilibrium vacancies": {"100 °C": {"r²SCAN": -29.4, "PBEsol": -27.5, "RPBE": -25.3, "optB86b-vdW": -27.0}, "400 °C": {"r²SCAN": -10.9, "PBEsol": -9.8, "RPBE": -8.6, "optB86b-vdW": -9.5}, "800 °C": {"r²SCAN": -2.3, "PBEsol": -1.6, "RPBE": -0.9, "optB86b-vdW": -1.5}}}, "the lowest form, in r²SCAN": {"form": "The guest is on a site of Zr, 0.51 Å from its centre. Empty site: Zr (3.5 Å from the guest).", "guest's nearest atoms' distances, Å": {"Zr": [2.83, 2.84, 2.84, 2.84, 2.89, 2.89, 3.14, 3.14, 3.43, 3.43, 3.52]}, "guest's moment, μB": 0.0, "relaxation volume, Å³": -24.5, "atoms around the guest (x y z from it, Å)": "Zr -2.82 -0.26 0.03; Zr -1.19 2.57 0.03; Zr -0.88 -1.30 2.37; Zr 0.69 1.41 2.37; Zr 0.54 1.50 -2.41; Zr -1.03 -1.22 -2.41; Zr 3.13 -0.10 0.19; Zr 1.65 -2.66 0.19; Zr -1.26 -3.18 -0.01; Zr 2.13 2.69 -0.01"}, "the highest saddle, in r²SCAN": {"on a hop in which": "the guest moves 3.76 Å", "guest's nearest atoms' distances, Å": {"Zr": [2.52, 2.97, 2.97, 3.01, 3.01, 3.05]}, "guest's moment, μB": 0.0, "relaxation volume, Å³": -23.3, "atoms around the guest (x y z from it, Å)": "Zr 0.38 2.49 0.00; Zr -1.18 1.23 -2.43; Zr -1.18 1.23 2.44; Zr 0.42 -1.51 -2.57; Zr 0.42 -1.51 2.57; Zr 0.31 -3.04 0.00; Zr 2.01 1.27 -2.46; Zr 2.01 1.27 2.47"}, "path": {"about": "Energies here are r²SCAN's with the quicker settings, over form A, which is the lowest with the final ones. These hops can be repeated without end, and each round advances the guest by 2.81 Å along [2 1 0] on average.", "forms": {"A": {"energy, eV": 0.0, "form": "The guest is on a site of Zr, 0.51 Å from its centre. Empty site: Zr (3.5 Å from the guest)."}, "B": {"energy, eV": 0.18, "form": "The guest is on a site of Zr, 0.53 Å from its centre. Empty site: Zr (3.6 Å from the guest)."}, "C": {"energy, eV": 0.06, "form": "The guest is on a site of Zr, 0.56 Å from its centre. Empty or shared sites: Zr (3.3 Å from the guest), Zr (3.7 Å from the guest). An atom of Zr lies off the sites, 2.88 Å from the guest."}}, "hops": [{"from": "A", "to": "B", "in which": "an atom of Zr moves 2.44 Å", "top, eV": 0.2}, {"from": "B", "to": "C", "in which": "the guest moves 3.76 Å", "top, eV": 1.18}, {"from": "C", "to": "B", "in which": "the guest moves 0.98 Å", "top, eV": 0.26}, {"from": "B", "to": "A", "in which": "an atom of Zr moves 2.44 Å", "top, eV": 0.2}, {"from": "A", "to": "A", "in which": "an atom of Zr moves 2.64 Å", "top, eV": 0.19}]}, "run_times": ["r²SCAN relaxation of the perfect supercell, in our DFT code (96 atoms): 91 s on 16 vCPUs (AMD EPYC).", "r²SCAN single points at the full cutoff, on the fine mesh with a search for lower electronic states, and on the coarse mesh, in our DFT code, 2 runs (95 to 96 atoms): 769 to 926 s each on 16 vCPUs (AMD EPYC).", "single points in PBEsol, RPBE, optB86b-vdW, in our DFT code, 2 runs (95 to 96 atoms): 165 to 171 s each on 8 vCPUs (AMD EPYC).", "relaxations of a reference crystal or molecule in each functional, in our DFT code, 4 runs (2 atoms): 7 to 15 s each on 8 vCPUs (AMD EPYC).", "a search for forms and paths with the learned potential PET-MAD-S 1.6, which only proposes structures (95 atoms): 784 s on 8 vCPUs (AMD EPYC).", "a stretch of the search for the lowest path, which is many r²SCAN relaxations and elastic bands, in our DFT code (95 atoms): 1,205 s on one H100.", "r²SCAN single points at the full cutoff, on the fine mesh with a search for lower electronic states, and on the coarse mesh, in our DFT code, 5 runs (95 to 96 atoms): 37 to 55 s each on one H100.", "single points in PBEsol, RPBE, optB86b-vdW, in our DFT code, 2 runs (95 to 96 atoms): 11 to 46 s each on one H100.", "a search for single sites' forms with the learned potential PET-MAD-S 1.6, which only proposes structures, 2 runs (95 to 96 atoms): 58 to 129 s each on 4 vCPUs (AMD EPYC).", "r²SCAN relaxations of one site, in our DFT code, 2 runs (95 to 96 atoms): 86 to 499 s each on 8 vCPUs (AMD EPYC, AMD EPYC 9755)."]}